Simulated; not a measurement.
{"formula": "KYBeF6", "space_group": "P2_1/m", "property": "elastic stiffness", "method": {"name": "r²SCAN, from the stresses under strains of about 1% with the atoms relaxed, at 0 K", "program": "dft", "known_error": "In our tests of r²SCAN on semiconductors and insulators without moments, the bulk modulus was typically 6% from the measured one (167 crystals), and the shear modulus 4%, mostly too high (57)."}, "notes": ["The constants are the independent ones, in Voigt's notation, with x along a and y in the plane of a and b.", "The first three moduli are a polycrystal's, as Hill's means of Reuss's and Voigt's bounds, and they give the sound speeds and the Debye temperature. The hydrostatic bulk modulus is a single crystal's, in the limit of zero pressure. The minimum conductivity is Cahill's estimate of what vibrations alone would carry in the same solid fully disordered, at high temperature, and isn't the crystal's.", "An elastically stable crystal can still have unstable vibrations.", "The remaining notes are on the crystal's structure and ground state.", "The gap of a halide in r²SCAN is typically 25 to 35% too narrow, by our tests."], "values": {"bulk_modulus_GPa": 53.0, "shear_modulus_GPa": 27.0, "young_modulus_GPa": 69.3, "poisson_ratio": 0.28, "elastically_stable": true, "elastic_constants_GPa": {"C11": 77.3, "C12": 48.2, "C13": 24.8, "C22": 124, "C23": 46.6, "C33": 71.5, "C44": 45.2, "C55": 32.1, "C66": 18.0, "C15": -4.6, "C25": 8.6, "C35": 10.2, "C46": -5.1}, "density_g_per_cm3": 3.54, "hydrostatic_bulk_modulus_GPa": 49.1, "bulk_modulus_bounds_GPa": [49.1, 56.9], "shear_modulus_bounds_GPa": [24.8, 29.3], "universal_anisotropy_index": 1.1, "bulk_over_shear_modulus": 1.96, "young_moduli_along_x_y_z_GPa": [55.2, 77.3, 51.2], "linear_compressibilities_along_x_y_z_per_TPa": [8.89, 0.73, 10.8], "longitudinal_sound_speed_km_per_s": 5.01, "transverse_sound_speed_km_per_s": 2.76, "mean_sound_speed_km_per_s": 3.08, "debye_temperature_K": 389, "minimum_lattice_thermal_conductivity_W_per_m_K": 1.1}, "structure": {"cell": {"a": 6.309, "b": 5.821, "c": 6.959, "beta": 112.8}, "sites": [["K", "2e", 0.0693, 0.25, 0.2073], ["Y", "2e", 0.3862, 0.25, 0.8203], ["Be", "2e", 0.7661, 0.25, 0.535], ["F", "2e", 0.5486, 0.25, 0.5815], ["F", "2e", 0.9845, 0.25, 0.7409], ["F", "4f", 0.2279, 0.5365, 0.5962], ["F", "4f", 0.319, 0.5019, 0.038]], "relaxed_in": "r²SCAN", "starting_structure": "a calculated one from the Materials Project"}, "ground_state": {"method": "r²SCAN", "program": "dft", "energy_above_hull_meV_per_atom": 0, "magnetic_order": "none"}, "run_times": {"this_property": ["r²SCAN relaxation in a fixed cell for the elastic constants, 6 runs (18 atoms, 72 k-points): from 9 s to 28 s (both of those: 5 steps) on 16 vCPUs, summing to 94 s.", "r²SCAN relaxation in a fixed cell for the elastic constants, 2 runs (18 atoms, 72 k-points, 5 steps): 4 s each on one H100 GPU.", "r²SCAN relaxation in a fixed cell for the elastic constants (18 atoms, 72 k-points, 2 steps): 11 s on 4 vCPUs (AMD EPYC 9R45).", "Together these used 26 vCPU-minutes and 7 s of an H100."]}}